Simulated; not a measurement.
{"formula": "Tm5NiPb3", "space_group": "P6_3/mcm", "property": "orbital make-up of the electronic states", "method": {"name": "r²SCAN, with Löwdin's projections of the states", "program": "our DFT code", "known_error": "In our tests on 61 crystals, our DFT code and VASP agreed within 0.05 eV on a centre and 1 point on a share nine times in ten, but another choice of orbitals often changes a share by 10 to 60% of itself, and typically moves a centre by 0.1 eV, or by 0.3 for an early metal's d and 0.7 for a metal's p."}, "notes": ["Our DFT code projects the states on free atoms' orbitals, made orthogonal by Löwdin's method, and our own script averages over energy, so counts and shares are approximate.", "A shell's centre is the mean energy of the middle 80% of its filled states, over all its element's atoms, and its marks are the means around their 10% and 90% points. Its count includes its share of the bonds, so a formally empty shell has one too.", "Energies are from the Fermi level, and states are counted down to −12 eV, or −17 for Tm 5d, Pb 6s and Pb 6p. A shell may have gaps between its marks, so its centre is a mean and needn't be a level. Weight in a distant band can pull a mark far out, and the centre too.", "Densities of states are of both spins, and are converged to about 5%, except beside narrow peaks and in dips. Those at the Fermi level are averaged over about 0.1 eV, so beside a steep edge they take in its tail.", "The rest of the states lies in shells that aren't named, such as most elements' outer s, or in no orbital, as between the atoms. Most metals' empty p shells aren't projected on, so their neighbours' counts and shares take in part of that weight.", "The d shell of Tm is wide enough to take in part of the neighbours' states, so its weight in the filled states and at the Fermi level can be too high.", "These states are calculated without spin–orbit coupling, which would split Pb 6p.", "The remaining notes are on the crystal's structure and ground state.", "Tm is calculated as trivalent, with its 4f electrons held in the core, so their moment and levels are left out. Its PAW file is pslibrary's, regenerated with an added f projector that was set by agreement with VASP.", "The ground state's values with spin–orbit coupling are our DFT code's without it, plus the changes that VASP finds in r²SCAN, since our DFT code can't add it with our PAW files that hold 4f electrons in the core."], "structure": {"cell": {"a": 8.968, "c": 6.6}, "sites": [["Tm", "4d", "1/3", "2/3", 0], ["Tm", "6g", 0.2357, 0, 0.25], ["Ni", "2b", 0, 0, 0], ["Pb", "6g", 0.5998, 0, 0.25]], "relaxed_in": "r²SCAN", "starting_structure": "a calculated one from the Materials Project"}, "values": {"filled_shells": {"Tm 5d": {"electrons_per_atom": 2.0, "centre_eV": -2.13, "lower_mark_eV": -6.3, "upper_mark_eV": -0.4}, "Ni 3d": {"electrons_per_atom": 8.9, "centre_eV": -2.16, "lower_mark_eV": -2.7, "upper_mark_eV": -1.2}, "Pb 6s": {"electrons_per_atom": 1.5, "centre_eV": -9.1, "lower_mark_eV": -9.9, "upper_mark_eV": -6.8}, "Pb 6p": {"electrons_per_atom": 3.1, "centre_eV": -2.36, "lower_mark_eV": -4.2, "upper_mark_eV": -0.9}}, "states_at_the_fermi_level_per_eV_per_atom": 0.69, "mean_states_per_eV_per_atom_in_ranges_from_the_fermi_level": {"−1.5 to 0 eV": 0.54, "−0.3 to 0 eV": 0.37, "0 to 0.3 eV": 0.7, "0 to 1.5 eV": 0.76}, "shares_at_the_fermi_level_percent": {"Tm 5d": 74, "Pb 6p": 10, "Ni 3d": 6, "Pb 6s": 1, "the rest": 9}, "states_at_the_fermi_level_per_eV_per_atom_of_its_element": {"Tm 5d": 0.91, "Ni 3d": 0.38, "Pb 6s": 0.019, "Pb 6p": 0.2}}, "ground_state": {"method": "r²SCAN", "program": "our DFT code", "energy_above_hull_meV_per_atom": 8, "magnetic_order_without_4f_moments": "none"}, "notes_on_the_results": {"notes": ["Within 1.5 eV of the Fermi level the density of states, per eV and atom and averaged over about 0.1 eV, is highest (0.97) at +0.75 eV. It stays above half of that from −0.08 to +1.43 eV. Within 1.5 eV of the Fermi level it is lowest (0.27) at −0.25 eV."]}, "run_times": {"this_property": ["Our DFT code, r²SCAN single point with density of states (18 atoms, 150 k-points, 810-point k-mesh for the density of states): 47 s on 16 vCPUs (AMD EPYC)."]}}